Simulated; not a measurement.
{"property": "XPS core-level shifts at a defect", "host": "monoclinic ZrO₂", "formula": "ZrO2", "space_group": "P2_1/c", "defect": "Cl on a site of O next to Si on a site of Zr", "symbol": "Cl_O–Si_Zr(-1)", "charge": -1, "series": ["Core-level shifts of Cl in monoclinic ZrO₂", "Core-level shifts of Si in monoclinic ZrO₂", "Core-level shifts of the host's atoms around a guest on a site of O next to Si on a site of Zr in monoclinic ZrO₂"], "method": "Every value is calculated by DFT, and not measured, in the plane-wave PAW program VASP 6.6.1. The cell has 144 sites, on a lattice from r²SCAN in our DFT code, with one mean-value k-point, a cutoff of 410 eV and the PAW files Cl_GW, O, Si_GW and Zr_sv. The start is the lowest state of this charge in an earlier search of many sites, shapes and spins, in r²SCAN and HSE06. Its relaxation is in the meta-GGA r²SCAN, as a closed shell. That state's bonds, charges and core levels are used to choose at most three atoms, within 5.5 Å of the defect. On that structure, r²SCAN, the screened hybrid HSE06 and the GGA PBEsol give each one's binding energy as the difference of two total energies (ΔSCF), without and with a whole core hole. Its electron leaves the cell, the valence electrons relax, and the atoms and the other core electrons are held. The hole has no spin, and there is no spin–orbit coupling. Such an energy holds a constant of the PAW file, so only its shift is given, from a reference in the same supercell. Our own code aligns each cell with the perfect one by its far atoms' core levels, and takes out the potential of a charged defect's images, as Kumagai and Oba's point charges (Phys. Rev. B 89, 195205) in the crystal's calculated static permittivity. Bader charges are from critic2, with the smooth valence density summed in the whole density's basins, so they can differ from all-electron ones. The warm-ups start from neutral atoms' density, which in a charged cell draws a harmless warning from VASP's mixer (BRMIX).", "definitions": "A positive shift is to a higher binding energy. It's that between two peaks of one sample, with one Fermi level, in the limit of few defects. A defect that moves the Fermi level also moves all the peaks together, which isn't counted. A charged defect's own potential is counted, with no screening by free carriers or by a nearby defect of the other sign. The initial-state part is from the Kohn–Sham core level in the ground state, and the screening part is the rest, which is negative where the electrons screen the hole better than at the reference. The final state is the one that an SCF with a closed shell reached, and there are no satellites, widths or intensities. Few atoms lie beside a dilute defect, so a shift doesn't show that its peak could be seen. A small v is a vacancy.", "lab_check": "This method missed its lab check, whose mark was a mean miss of 25%. On 36 shifts of a host's atom with one or two known bonds changed, r²SCAN's mean miss was 0.63 eV, or 56% of the measured shifts' mean size (59% in HSE06 and 52% in PBEsol). Of the 34 that were measured at 0.3 eV or more, it gave 33 the right sign and 1 almost no shift, but it gave the smaller shift of Si–H in silicon the wrong sign. All are lines of O, C, Si, Ge or As, so no metal's line was checked, and none was measured at a lone defect in a bulk crystal. They are of the same bond at a surface, at an interface or in a film, where its strain, screening and charge differ. Our shift was too large in 13 of the 14 where our defect was charged (mostly O–H), and too small in 15 of the 22 where it was neutral. On 6 shifts between two forms of a guest, mostly in heavily doped or implanted samples, r²SCAN's mean miss was 2.55 eV (89%), with every sign right. Most of that miss is from two shifts in SiO₂ between forms of opposite charge, which it made about 2.5 times too large.", "known_error": "In our tests in r²SCAN, a cell about twice as large moved 35 shifts at 16 charged defects by a mean 0.02 eV (1.5% of their mean size) and at most 0.08, and 12 shifts at 6 neutral ones by a mean 0.04 eV (6%) and at most 0.15, at a deep defect in silicon. A cutoff of 600 eV with harder PAW files for the light elements moved 20 shifts by a mean 0.01 eV (0.7%). Like atoms' core levels in the perfect cells differ by up to 0.04 eV, and mostly by under 0.01, so a shift of under 0.1 eV means little. Searching 61 defects again, with three times the random moves, found a lower state at 7 of their 183 stable charges (4%).", "notes": ["A list of an atom's neighbours stops at twelve or fourteen, and may skip mere contacts, so more atoms can lie within its range of lengths.", "In our tests on a few gas molecules, the frozen core of this PAW file for Si made Si 2p shifts about 10% larger than all-electron ΔSCF's in PySCF with bonds to F or Cl, and about 20% with bonds to O."], "lines": [{"line": "Cl 2p", "atom": "Cl1", "which": "the defect's own Cl", "neighbours_in_r²SCAN": "4 Zr at 2.55 to 3.13 Å, 1 Si at 2.68 Å and 9 O at 2.78 to 3.09 Å", "Bader_charge_in_r²SCAN_e": -0.72, "against": "the line of Cl_O(+1) in the same crystal", "shift_eV": {"r²SCAN": -1.19, "HSE06": -1.27, "PBEsol": -1.1}, "agreement_between_methods": "The three methods agree on the sign. They span 0.17 eV, or 14% of their mean size.", "parts_in_r²SCAN_eV": {"initial_state": -0.91, "screening": -0.28}, "alignment_and_images_included_in_r²SCAN_eV": -0.37, "reference_sites_in_r²SCAN": [{"neighbours": "5 Zr at 2.43 to 3.29 Å and 9 O at 2.64 to 3.04 Å", "Bader_charge_e": -0.68}]}, {"line": "Si 2p", "atom": "Si2", "which": "the defect's own Si", "neighbours_in_r²SCAN": "3 O at 1.68 to 1.78 Å", "Bader_charge_in_r²SCAN_e": 1.9, "against": "the line of Si_Zr(0) in the same crystal", "shift_eV": {"r²SCAN": -1.94, "HSE06": -1.93, "PBEsol": -1.69}, "agreement_between_methods": "The three methods agree on the sign. They span 0.25 eV, or 13% of their mean size.", "parts_in_r²SCAN_eV": {"initial_state": -1.36, "screening": -0.58}, "alignment_and_images_included_in_r²SCAN_eV": -0.08, "reference_sites_in_r²SCAN": [{"neighbours": "4 O at 1.64 to 1.71 Å", "Bader_charge_e": 3.15}]}, {"line": "Zr 3d", "atom": "Zr11", "which": "the Zr whose bonds the defect changes most, or one of several such, which is on or near a site of its own, 2.8 Å from the nearest part of the defect", "neighbours_in_r²SCAN": "6 O at 2.09 to 2.33 Å and 1 Cl at 2.76 Å", "Bader_charge_in_r²SCAN_e": 2.54, "against": "the line of Zr in the perfect crystal", "shift_eV": {"r²SCAN": -0.47, "HSE06": -0.5, "PBEsol": -0.43}, "agreement_between_methods": "The three methods agree on the sign. They span 0.07 eV, or 15% of their mean size.", "parts_in_r²SCAN_eV": {"initial_state": -0.06, "screening": -0.41}, "alignment_and_images_included_in_r²SCAN_eV": -0.14, "reference_sites_in_r²SCAN": [{"neighbours": "7 O at 2.05 to 2.27 Å", "Bader_charge_e": 2.66}]}], "structure_in_r²SCAN": {"shape": "One Cl lies 0.98 Å from a 3-fold site of O, with 3 Zr at 2.55 to 2.81 Å, 1 Si at 2.68 Å and 8 O at 2.78 to 2.98 Å. One Si lies between the sites, with 3 O at 1.68 to 1.78 Å. A 7-fold site of Zr is empty, 1.90 Å from the Cl and 1.61 Å from the Si. Those two atoms are 2.68 Å apart. The site of O that holds Cl is of kind 2 of 2, which has 3 Zr at 2.05 to 2.16 Å in the perfect crystal.", "largest_force_eV_per_Å": 0.03, "triplet_above_the_closed_shell_at_this_structure_and_k_point_eV": 1.94, "nearest_and_most_shifted_atoms": {"columns": "atom, x, y and z (Å from the defect's middle), Bader charge (e), and initial-state shift (eV; Cl 2p, O 1s, Si 2p and Zr 3d) from its own site in the perfect crystal, or for one of the defect's own atoms from its reference", "rows": ["Cl1 -0.223 1.341 -0.510 -0.72 -0.91", "Si2 -0.327 -0.957 0.865 +1.90 -1.36", "O3 -1.121 -1.416 -0.547 -1.48 +0.36", "O4 1.098 -1.881 1.026 -1.52 +0.33", "O5 -1.357 -2.045 1.832 -1.50 +0.80", "O6 1.766 -2.060 -1.641 -1.28 -0.68", "O7 2.376 0.886 -1.546 -1.30 -0.94", "Zr8 -2.520 2.329 0.005 +2.60 +0.03", "O9 1.922 0.827 1.443 -1.30 -0.71", "O10 -0.010 0.024 -2.956 -1.24 -0.65", "Zr11 0.145 1.652 2.212 +2.54 -0.06", "O12 -1.305 3.895 -0.618 -1.29 -0.14", "Zr13 1.017 1.768 -2.994 +2.63 -0.34", "O14 1.617 3.361 -1.581 -1.35 -0.40", "O15 1.207 3.370 1.060 -1.35 -0.34", "O16 -1.270 0.500 3.240 -1.30 -0.27", "Zr17 2.749 2.164 0.022 +2.66 -0.44", "Zr18 3.143 -0.785 -2.542 +2.67 -0.41"]}, "references": {"Cl_O(+1)": "One Cl lies 0.68 Å from a 3-fold site of O, with 3 Zr at 2.43 to 2.63 Å and 9 O at 2.64 to 3.04 Å. The site of O that holds Cl is of kind 2 of 2, which has 3 Zr at 2.05 to 2.16 Å in the perfect crystal.", "Si_Zr(0)": "One Si lies 0.75 Å from a 7-fold site of Zr, with 4 O at 1.64 to 1.71 Å."}, "primitive_cell_Å": ["5.1534 0.0000 -0.0098", "0.0000 5.2249 0.0000", "-0.8617 0.0000 5.2606"], "supercell_matrix": [[-1, -2, -1], [1, -2, 1], [-2, 1, 1]], "nearest_image_Å": 12.5}, "run_times": ["r²SCAN relaxation in VASP, with core levels and a triplet's single point, 3 runs (144 atoms): 1,178 to 2,804 s each on 16 vCPUs (AMD EPYC, Intel Xeon).", "r²SCAN relaxation of the perfect cell in VASP, with core levels and Bader charges (144 atoms): 405 s on 16 vCPUs (AMD EPYC).", "r²SCAN single point in VASP, and its Bader charges in critic2, 4 runs (144 atoms): 306 to 341 s each on 16 vCPUs (AMD EPYC).", "r²SCAN single points without a core hole and with each, in VASP, from a semilocal warm-up, 5 runs (144 atoms): 296 to 1,311 s each on 16 vCPUs (AMD EPYC, Intel Xeon).", "HSE06 single point without a core hole, in VASP, from a semilocal warm-up, 4 runs (144 atoms): 642 to 1,351 s each on 16 vCPUs (AMD EPYC, Intel Xeon).", "HSE06 single point with a core hole, in VASP, from a semilocal warm-up, 8 runs (144 atoms): 1,059 to 1,559 s each on 16 vCPUs (AMD EPYC, Intel Xeon).", "PBEsol single points without a core hole and with each, in VASP, from a semilocal warm-up, 5 runs (144 atoms): 167 to 523 s each on 16 vCPUs (AMD EPYC, Intel Xeon).", "PBEsol single point without a core hole, in VASP, from a semilocal warm-up (144 atoms): 140 s on 16 vCPUs (AMD EPYC)."]}